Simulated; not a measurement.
{"property": "adsorption energy", "adsorbate": "CF2", "adsorbate_name": "difluorocarbene", "adsorbate_formula": "CF2", "surface": "a free monolayer of MoS₂", "series": ["Adsorption of CFx on a free monolayer of MoS₂, changing the number of F", "Adsorption of CF2 on layered materials, changing the material"], "definition": "The energy of the slab with one adsorbate, less those of the relaxed clean slab and the free adsorbate, so that a negative one means binding. It has no zero-point, thermal or spin–orbit term.", "method": "Plane-wave PAW DFT, with a dipole correction and Gaussian smearing of 0.01 eV, extrapolated to none. r²SCAN+rVV10 relaxed the slabs at a cutoff of 570 eV with a shifted 2×2 mesh. rev-vdW-DF2, RPBE-D3, HSE06-D3 and ωB97M-V are self-consistent single points on those structures, at 510 eV (570 for ωB97M-V). D3 is the dftd3 library's, with zero damping for RPBE and Becke–Johnson damping for HSE06. The free adsorbate is in a box, at Γ. The DFT code's cutoffs are the middle of a smooth edge, and its single points have its search for lower electronic states. The slab's runs have no spin, and that with the adsorbate was tested for a magnetic state.", "slab": "The sheet has the bulk crystal's lattice, and one atom is held so that it can't drift. Its cell has 32 S and 16 Mo, and one adsorbate on one side, which is 0.72 per nm².", "search": "The learned potential PET-MAD with D3 proposed poses from 80 starts and 24 further moves. DFT took a few steps in 10 trials, and went on to relax 4. The search was for the whole molecule, and didn't look for its reactions, whose products may lie much lower. Starts were put in contact, so a barrier may lie between the gas and a structure here.", "known_errors": "Against 9 measured energies of hydrocarbons, N₂ and CO on graphite or graphene, r²SCAN+rVV10 passed our check. It missed them by 0.01 eV on average (3% of their mean), and changes between like cases by 0.02 eV (7%). The other methods' errors in the energies were 6% in rev-vdW-DF2 and 6% in RPBE-D3. None of those adsorbates had F, so this case counts as unchecked. In 76 adsorptions of molecules on silicon and, less often, its oxide and nitride, mostly weak ones, the mean differences from our values corrected to CCSD(T) were 8% (0.05 eV) for r²SCAN+rVV10, 10% for rev-vdW-DF2, 12% for ωB97M-V, 15% for RPBE-D3 and 17% for HSE06-D3. In 70 random cases, two searches that were at least as thorough as this one differed by over 0.05 eV in five (by up to 1.2 eV, or about 50%), and in a sixth only one of them found a minimum with the molecule whole. So a lower structure is missed in a few per cent or more. In 25 cases, 1.3 to 2 times the area moved the energy by 0.02 eV on average (1%), and 0.19 at most. In 27 cases on nine crystalline faces, a slab half as thick again moved it by 0.01 eV on average (1%) and 0.08 at most, but on rutile TiO₂(110) the thickness moved it by up to 0.3 eV (12%).", "adsorption_energy_eV": {"r²SCAN+rVV10": -0.18, "rev-vdW-DF2": -0.16, "RPBE-D3": -0.13, "HSE06-D3": -0.18, "ωB97M-V": -0.16}, "agreement": "The 5 functionals agree on the sign. They span 0.05 eV, or 28% of r²SCAN+rVV10's value.", "in_r²SCAN+rVV10": {"geometry": {"about": "A bond here is a distance within 0.4 Å of the sum of two covalent radii, or 0.3 Å with H.", "binding": "No atom of it is within bonding distance of the surface, and it has no ordinary hydrogen bond.", "pair_that_comes_nearest_to_a_bond_ang": {"adsorbate C to surface S": 3.0}, "height_of_its_lowest_C_over_the_outermost_S_ang": 2.78, "its_most_changed_bonds_free_and_adsorbed_ang": {"C–F": [[1.305, 1.307], [1.305, 1.307]]}, "largest_move_in_the_slab_but_for_H_ang": {"S": 0.01}, "shortest_distance_to_its_periodic_images_ang": 10.63}, "parts_of_the_energy_eV": {"straining_the_slab": 0.0, "straining_the_adsorbate": 0.0, "joining_the_two_in_those_shapes": -0.18}, "rVV10's_term_within_the_whole_eV": -0.12, "bader_charges_e": {"net_on_the_adsorbate's_atoms": -0.02}, "dipole_of_the_free_adsorbate_debye": 0.68, "shift_of_the_vacuum_level_on_adsorption_eV": -0.06, "vibrations": {"about": "Harmonic and unscaled. The slab is fixed. Modes against the surface are rough, and those under 100 cm⁻¹ aren't listed.", "free_per_cm": [1214, 1086, 669], "adsorbed_per_cm": [1191, 1075, 663, 154], "change_of_zero_point_energy_on_adsorption_eV": 0.02}, "structure": {"about": "In Å, from the slab's nearest atom, with z along the outward normal.", "cell_ang": [[12.693, 0.0, 0.0], [-6.346, 10.992, 0.0], [0.0, 0.0, 20.0]], "adsorbate": ["C 0.03 -1.11 2.79", "F 1.13 -0.53 3.18", "F -0.93 -0.37 3.28"], "nearest_atoms_of_the_slab": ["S 0.00 0.00 0.00", "S 1.59 -2.75 0.01", "S -1.59 -2.75 0.01", "S 3.17 0.00 0.01", "S -3.17 0.00 0.01", "Mo 0.00 -1.83 -1.54", "S -1.59 2.75 0.01", "S 1.59 2.75 0.01", "Mo 1.59 0.92 -1.55", "Mo -1.59 0.92 -1.55"]}}, "orbital_levels_from_the_vacuum_eV": {"about": "A thin slab's edges differ from a thick crystal's, and may be those of either face. An empty level within 1.2 eV of the vacuum is left out.", "r²SCAN+rVV10": {"clean_slab_over_the_whole_zone": {"highest_filled": -6.16, "lowest_empty": -4.4}, "free_adsorbate": {"highest_filled": -7.59, "lowest_empty": -3.33}, "clean_slab_on_the_mesh": {"highest_filled": -6.19, "lowest_empty": -4.34}, "with_the_adsorbate_on_the_mesh": {"highest_filled": -6.11, "lowest_empty": -4.28, "shares_of_those_on_the_adsorbate": [0.01, 0.0]}}, "HSE06": {"clean_slab_over_the_whole_zone": {"highest_filled": -6.38, "lowest_empty": -4.23}, "free_adsorbate": {"highest_filled": -8.5, "lowest_empty": -2.8}, "clean_slab_on_the_mesh": {"highest_filled": -6.44, "lowest_empty": -4.16}, "with_the_adsorbate_on_the_mesh": {"highest_filled": -6.39, "lowest_empty": -4.11, "shares_of_those_on_the_adsorbate": [0.0, 0.0]}}}, "runs_below": "They are those on the slab with its adsorbate, and any that ran out of memory. The references' had like inputs, and are left out with their warnings. The first steps were stopped after six on purpose, which the DFT code can call a failure.", "run_times": ["search for poses with the learned potential PET-MAD-S 1.6.0 and D3 (51 atoms): 513 s on 16 vCPUs (AMD EPYC).", "r²SCAN+rVV10 first steps from several poses in the DFT code, 3 runs (51 atoms): 300 to 553 s each on 8 vCPUs (AMD EPYC).", "r²SCAN+rVV10 relaxation, 3 runs (51 atoms): 128 to 237 s each on 8 vCPUs (AMD EPYC).", "r²SCAN+rVV10 forces at displaced structures, for vibrations, in the DFT code (51 atoms): 787 s on 8 vCPUs (AMD EPYC).", "r²SCAN+rVV10 single point, 2 runs (51 atoms): 414 to 637 s each on 8 vCPUs (AMD EPYC).", "rev-vdW-DF2 and RPBE single points (51 atoms): 70 s on 8 vCPUs (AMD EPYC).", "HSE06 single point (51 atoms): 20 s on one H100.", "ωB97M-V single point (51 atoms): 30 s on one H200."]}